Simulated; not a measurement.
{"formula": "MgPd4Zn2Sn", "space_group": "P4/mmm", "property": "orbital make-up of the electronic states", "method": {"name": "r²SCAN, with Löwdin's projections of the states", "program": "our DFT code", "known_error": "In our tests on 61 crystals, our DFT code and VASP agreed within 0.05 eV on a centre and 1 point on a share nine times in ten, but another choice of orbitals often changes a share by 10 to 60% of itself, and typically moves a centre by 0.1 eV, or by 0.3 for an early metal's d and 0.7 for a metal's p."}, "notes": ["Our DFT code projects the states on free atoms' orbitals, made orthogonal by Löwdin's method, and our own script averages over energy, so counts and shares are approximate.", "A shell's centre is the mean energy of the middle 80% of its filled states, over all its element's atoms, and its marks are the means around their 10% and 90% points. Its count includes its share of the bonds, so a formally empty shell has one too.", "In our tests against measurement (in arXiv:1505.05245 and arXiv:2007.11150), r²SCAN put the d states of Zn and Cd 1.6 to 3.2 eV too high.", "Energies are from the Fermi level, and states are counted down to −12 eV, or −17 for Zn 3d, Sn 5s and Sn 5p. A shell may have gaps between its marks, so its centre is a mean and needn't be a level. Weight in a distant band can pull a mark far out, and the centre too.", "Densities of states are of both spins, and are converged to about 5%, except beside narrow peaks and in dips. Those at the Fermi level are averaged over about 0.1 eV, so beside a steep edge they take in its tail.", "These states are calculated without spin–orbit coupling, which would split Sn 5p."], "caution": "Some of these results are doubtful; see the notes after them.", "structure": {"cell": {"a": 4.464, "c": 6.161}, "sites": [["Mg", "1a", 0, 0, 0], ["Pd", "4i", 0, 0.5, 0.2497], ["Zn", "1b", 0, 0, 0.5], ["Zn", "1c", 0.5, 0.5, 0], ["Sn", "1d", 0.5, 0.5, 0.5]], "relaxed_in": "r²SCAN", "starting_structure": "a calculated one from the Open Quantum Materials Database"}, "values": {"filled_shells": {"Pd 4d": {"electrons_per_atom": 9.5, "centre_eV": -3.41, "lower_mark_eV": -5.2, "upper_mark_eV": -2.1}, "Zn 3d": {"electrons_per_atom": 10.0, "centre_eV": -7.57, "lower_mark_eV": -7.7, "upper_mark_eV": -7.0}, "Sn 5s": {"electrons_per_atom": 1.4, "centre_eV": -8.53, "lower_mark_eV": -10.2, "upper_mark_eV": -2.6}, "Sn 5p": {"electrons_per_atom": 3.1, "centre_eV": -4.1, "lower_mark_eV": -7.2, "upper_mark_eV": -0.6}}, "states_at_the_fermi_level_per_eV_per_atom": 0.34, "mean_states_per_eV_per_atom_in_ranges_from_the_fermi_level": {"−1.5 to 0 eV": 0.31, "−0.3 to 0 eV": 0.36, "0 to 0.3 eV": 0.33, "0 to 1.5 eV": 0.29}, "shares_at_the_fermi_level_percent": {"Pd 4d": 31, "Sn 5p": 17, "Sn 5s": 4, "the rest": 47}, "states_at_the_fermi_level_per_eV_per_atom_of_its_element": {"Pd 4d": 0.21, "Zn 3d": 0.006, "Sn 5s": 0.095, "Sn 5p": 0.47}}, "ground_state": {"method": "r²SCAN", "program": "our DFT code", "energy_above_hull_meV_per_atom": 59, "magnetic_order": "none"}, "notes_on_the_results": {"notes": ["Within 1.5 eV of the Fermi level the density of states, per eV and atom and averaged over about 0.1 eV, is highest (0.49) at −0.55 eV. It stays above half of that from −0.97 to +1.28 eV. Within 1.5 eV of the Fermi level it is lowest (0.17) at −1.25 eV.", "The rest of the states lies in shells that aren't named, such as most elements' outer s, or in no orbital, as between the atoms. At the Fermi level it is so large that the named shells are a poor description. Most metals' empty p shells aren't projected on, so their neighbours' counts and shares take in part of that weight."]}, "run_times": {"this_property": ["Our DFT code, r²SCAN single point with density of states (8 atoms, 384 k-points, 2,475-point k-mesh for the density of states): 16 s on 16 vCPUs (AMD EPYC)."]}}